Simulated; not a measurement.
{"formula": "CaB2O4", "space_group": "Pccn", "property": "band gap under pressure", "method": {"name": "r²SCAN, from cells of slightly less and more volume with the shape and atoms relaxed, at 0 K", "program": "dft", "known_error": "In our tests of r²SCAN on nine mostly stiff crystals without moments, the gap's dE/d ln V was on average 1.0 eV from the measured one and its dE/dP 7 meV per GPa, though a soft crystal's error per GPa can be many times that."}, "notes": ["The remaining notes are on the crystal's structure and ground state.", "The gap in r²SCAN is typically 20 to 30% too narrow, by our tests."], "caution": "Some of these results are doubtful; see the notes after them.", "values": {"gap_slope_with_pressure_meV_per_GPa": 52.0, "gap_slope_with_log_volume_eV": -5.75, "least_direct_gap_slope_with_log_volume_eV": null, "hydrostatic_bulk_modulus_GPa": 111}, "structure": {"cell": {"a": 8.361, "b": 13.825, "c": 5.008}, "sites": [["Ca", "8e", 0.1159, 0.1435, 0.1219], ["B", "8e", 0.0363, 0.6374, 0.8739], ["B", "8e", 0.2456, 0.5501, 0.1281], ["O", "8e", 0.1006, 0.6093, 0.1126], ["O", "8e", 0.1054, 0.1861, 0.6297], ["O", "8e", 0.1109, 0.6133, 0.6403], ["O", "8e", 0.2416, 0.0091, 0.8779]], "relaxed_in": "r²SCAN", "starting_structure": "a measured one from the Crystallography Open Database"}, "ground_state": {"method": "r²SCAN", "program": "dft", "energy_above_hull_meV_per_atom": 0, "band_gap_eV": 6.69, "magnetic_order": "none"}, "notes_on_the_results": {"notes": ["With 2% less and more volume (steps of 0.02 in ln V), and the shape and atoms relaxed, the pressure changes by +2.31 and −2.11 GPa, which is a bulk modulus of 111 GPa. Each 1% of volume changes a by 0.11%, b by 0.68% and c by 0.21%.", "The r²SCAN gap changes by +111 meV when squeezed and by −119 meV when stretched, so dE/d ln V is −5.75 eV and dE/dP is 52.0 meV per GPa.", "The least direct gap changes by +72 meV when squeezed and by −93 meV when stretched. Those make no single slope. The squeezed side alone gives a dE/d ln V of −3.62 eV and the stretched side −4.67, and neither counts as a result."]}, "run_times": {"this_property": ["r²SCAN relaxation in a fixed cell, 6 runs (56 atoms, 72 k-points): from 28 s (2 steps) to 87 s (5 steps) on 16 vCPUs (AMD EPYC), summing to 5.0 min.", "r²SCAN single point with band energies, 3 runs (56 atoms, 24 k-points): from 21 s (bands at 29 k-points) to 29 s (bands at 44 k-points) on 16 vCPUs (AMD EPYC), summing to 72 s.", "Together these used 99 vCPU-minutes."]}}